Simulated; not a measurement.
{"material": "amorphous SiO₂/largely crystalline HfO₂ with an oxide layer of 50% Ac and 50% Tl, at 3.6×10¹⁴ cations/cm²", "family": "thinner and thicker dipole layers between amorphous silica and largely crystalline hafnia", "design": {"dopant": "Ac", "codopant": "Tl", "share": 50, "cations": 4}, "added_cations_1e14_per_cm2": {"Ac": 1.81, "Tl": 1.81}, "method": "Learned potentials made this structure. NEP89 quenched the two films, and PET-MAD relaxed them, and then, with every mass set to 25 u, melted the middle of the stack at 5000 K, held it at 3200 K for 4.5 ps, cooled it to 1400 K in 9 ps and then to 100 K, and relaxed it. r²SCAN at 500 eV (PAW, Γ point, dipole correction) then relaxed it for up to 12 steps, towards 0.12 eV/Å. Atoms tagged 0 stayed where the potentials put them, and those tagged 2 moved as one body. The undoped stacks' and crystalline oxides' values were calculated beforehand in the DFT code, with the same PAW files. A threshold shift is the vacuum step of a blank, which is the same stack with a layer of HfO₂, less this stack's. The blank's layer has as many cations as this one. What HSE06 adds to the blank is taken from a blank with eight. No cell was tested for whether bonds still join the silica to the hafnia.", "check_against_measurements": "At this dose the method failed its check. With La, Al and Y, mean shifts from the blank were 0.165 V off, where predicting no shift gives 0.166, though the three came out in the measured order. From the stack with no layer, which wasn't the check's zero, they were 0.05 V off. The measured values were interpolated or scaled from other doses, and the other elements and quantities are unchecked at this one. No measured shift was compared for Ac. No measured shift was compared for Tl.", "limits": "There is no silicon channel, gate metal or fixed charge, and the layer was put at the interface by hand. The potentials have no explicit long-range electrostatics. PET-MAD's energies favour large dipoles more than r²SCAN's do, so it probably exaggerates differences between layers. The slab's free faces can set its gap. The melt's height is fixed by an assumed volume for each oxide, which the added thickness mostly repeats.", "note": "This is one small glass. Its step scatters from glass to glass by 0.6 to 1.2 V, depending on the layer, so only the mean of many is a prediction. A state's shares are as the DFT code divides it among the atoms, and another division would give other shares.", "zero_of_the_shifts": "The blank only adds HfO₂ to HfO₂, which should shift nothing, yet its vacuum step lies 0.21 ± 0.05 V from that of the stack with no layer, for an unknown cause. So the zero of these shifts is unsure by about that much, and those from the blank were mostly more negative than the measured ones.", "threshold_shift_of_all_cells_V": {"mean": -0.551, "standard_error": 0.073, "cells": 127, "mean_from_the_stack_with_no_layer": -0.332}, "r2SCAN": {"vacuum_step_hafnia_less_silica_eV": -1.131, "slab_gap_eV": 4.054, "highest_filled_state_shares": {"O": 0.58, "Si": 0.0, "Hf": 0.05, "Ac": 0.0, "Tl": 0.36}, "lowest_empty_state_shares": {"O": 0.42, "Si": 0.01, "Hf": 0.4, "Ac": 0.03, "Tl": 0.14}, "threshold_shift_V": -0.712, "largest_force_left_eV_per_angstrom": 0.075, "dopants": {"Ac": {"effective_coordination_number": 4.68, "oxygen_bond_angstrom": 2.464, "share_of_its_oxygens_on_Si": 0.5, "share_of_its_oxygens_on_Hf": 0.6}, "Tl": {"effective_coordination_number": 3.07, "oxygen_bond_angstrom": 2.568, "share_of_its_oxygens_on_Si": 0.29, "share_of_its_oxygens_on_Hf": 1.0}}, "Si_O_Si_bridges": 43, "oxygens_on_one_Si": 10, "O_O_bonds": 0}, "structure_from_the_learned_potentials": {"cell_angstrom": [10.5, 10.5, 28.0], "elements": "O Si O Si O O O Si Si Si Si O O O O O O O Si O O O O O O O O Si Si O O O Si Si Si Si O O O O O Si O Si Si O O Si O O O Si Si Si O O Si O O O O O O O O O O Si Si O O Si O O O Hf Hf O O O O Hf Hf O O Hf O O O Hf Hf O Hf O O O O O O Hf Hf Hf O Hf Hf O O O O O O O O O Hf Hf Hf O O O O Hf Hf O O O Hf O O Hf O Hf Hf O Hf O O O O Hf O O O O Ac Tl O Tl O Ac O O", "tags": "00011100100010000111001100100010110000110000111000011111110011111011111012211122112222122111112111222211121111111112222122222211112121212212222211111111", "positions_angstrom": [[5.39, 8.342, 5.913], [2.246, 3.444, 5.997], [2.34, 6.485, 7.981], [2.571, 9.304, 11.22], [9.116, 5.228, 10.786], [5.612, 9.778, 13.074], [1.194, 2.421, 5.28], [0.856, 8.887, 6.496], [7.817, 4.449, 10.175], [4.861, 2.137, 6.612], [2.404, 6.354, 6.352], [0.125, 1.775, 7.605], [9.491, 9.205, 10.679], [1.341, 10.381, 6.058], [5.27, 7.155, 8.229], [6.27, 3.005, 6.624], [5.158, 4.375, 8.472], [3.297, 3.853, 9.908], [1.935, 1.615, 11.408], [5.736, 7.136, 12.55], [3.773, 2.955, 5.705], [7.704, 4.504, 8.508], [8.257, 2.298, 18.26], [3.958, 5.284, 11.999], [3.962, 6.274, 5.984], [1.108, 8.76, 8.093], [2.543, 8.228, 10.046], [6.443, 4.4, 7.476], [5.823, 9.786, 6.527], [7.312, 9.922, 5.938], [7.42, 0.35, 10.34], [1.628, 7.661, 5.757], [5.575, 5.528, 12.31], [6.956, 1.793, 10.954], [0.986, 2.712, 8.585], [5.941, 8.342, 9.084], [6.418, 5.698, 6.484], [5.719, 9.681, 8.156], [3.003, 0.344, 11.161], [1.161, 9.376, 12.006], [4.353, 1.982, 8.163], [0.433, 1.247, 6.101], [5.031, 0.62, 6.054], [8.786, 10.09, 6.491], [10.004, 9.119, 12.249], [5.213, 8.64, 10.53], [3.433, 8.552, 12.44], [1.553, 7.498, 8.995], [9.752, 8.802, 6.228], [9.444, 0.815, 5.639], [1.853, 4.984, 5.662], [2.865, 4.247, 11.404], [0.155, 5.136, 10.275], [5.151, 8.587, 12.167], [0.705, 1.462, 12.376], [2.865, 2.793, 12.12], [7.2, 3.491, 17.897], [5.516, 2.365, 10.381], [0.121, 3.906, 9.232], [8.699, 10.322, 8.106], [7.529, 8.305, 9.364], [6.543, 5.039, 11.08], [5.727, 4.955, 13.807], [0.412, 6.635, 9.703], [1.516, 1.868, 9.852], [2.088, 3.343, 7.596], [1.358, 4.892, 11.374], [8.341, 9.725, 9.609], [4.583, 3.107, 9.285], [8.049, 2.883, 10.459], [6.87, 1.853, 12.542], [5.295, 6.881, 6.627], [0.799, 1.646, 16.941], [7.715, 0.275, 22.716], [7.387, 9.025, 20.903], [4.524, 1.904, 18.56], [2.148, 10.491, 17.229], [0.808, 7.187, 19.064], [10.156, 0.28, 22.665], [4.858, 9.032, 20.707], [0.878, 3.478, 15.149], [2.244, 3.373, 16.526], [1.024, 3.775, 21.192], [2.464, 3.774, 22.718], [4.905, 7.28, 22.665], [8.861, 5.525, 22.292], [3.332, 8.847, 16.962], [7.715, 3.775, 22.72], [2.138, 2.025, 20.904], [10.193, 1.862, 18.599], [4.781, 8.9, 18.515], [3.677, 3.632, 15.128], [4.554, 5.518, 18.56], [6.069, 0.429, 19.058], [2.465, 0.274, 22.718], [6.158, 3.937, 19.069], [9.228, 10.11, 13.181], [0.851, 0.196, 19.068], [7.387, 2.026, 20.905], [3.609, 5.524, 22.293], [3.61, 9.024, 22.292], [6.274, 3.777, 21.193], [1.709, 10.123, 14.933], [9.816, 5.618, 18.461], [10.004, 8.852, 18.636], [2.137, 9.025, 20.903], [3.51, 0.146, 18.789], [6.068, 9.442, 16.988], [3.421, 7.165, 18.753], [0.398, 3.748, 18.859], [8.763, 7.359, 18.423], [3.55, 3.625, 18.594], [8.185, 4.7, 17.493], [2.93, 5.355, 16.938], [4.237, 5.466, 15.184], [1.024, 0.275, 21.192], [8.861, 2.026, 22.293], [10.156, 3.78, 22.662], [10.11, 2.032, 20.708], [7.676, 1.027, 15.42], [7.716, 7.275, 22.717], [1.025, 7.275, 21.19], [8.86, 9.025, 22.292], [2.465, 7.274, 22.716], [10.109, 9.034, 20.706], [10.108, 5.534, 20.706], [2.014, 7.186, 17.278], [0.324, 5.987, 16.838], [9.02, 10.458, 17.949], [7.251, 0.522, 17.294], [2.137, 5.524, 20.903], [1.806, 8.463, 13.95], [6.274, 7.275, 21.192], [0.745, 8.871, 17.055], [6.274, 0.275, 21.191], [5.902, 7.248, 19.052], [7.388, 5.524, 20.906], [10.156, 7.28, 22.663], [5.445, 5.672, 16.724], [3.61, 2.024, 22.294], [4.86, 2.031, 20.709], [4.905, 3.779, 22.665], [4.906, 0.277, 22.664], [4.858, 5.534, 20.708], [10.202, 1.322, 14.464], [7.369, 7.292, 16.217], [6.102, 2.456, 17.106], [9.83, 5.265, 14.603], [10.472, 7.849, 13.282], [5.611, 1.316, 14.289], [2.724, 6.997, 14.942], [3.392, 1.608, 16.752]]}, "structure_after_r2SCAN": {"cell_angstrom": [10.5, 10.5, 28.0], "elements": "O Si O Si O O O Si Si Si Si O O O O O O O Si O O O O O O O O Si Si O O O Si Si Si Si O O O O O Si O Si Si O O Si O O O Si Si Si O O Si O O O O O O O O O O Si Si O O Si O O O Hf Hf O O O O Hf Hf O O Hf O O O Hf Hf O Hf O O O O O O Hf Hf Hf O Hf Hf O O O O O O O O O Hf Hf Hf O O O O Hf Hf O O O Hf O O Hf O Hf Hf O Hf O O O O Hf O O O O Ac Tl O Tl O Ac O O", "tags": "00011100100010000111001100100010110000110000111000011111110011111011111012211122112222122111112111222211121111111112222122222211112121212212222211111111", "positions_angstrom": [[5.39, 8.342, 5.913], [2.246, 3.444, 5.997], [2.34, 6.485, 7.981], [2.55, 9.156, 11.266], [9.091, 5.208, 10.768], [5.554, 9.528, 13.041], [1.194, 2.421, 5.28], [0.856, 8.887, 6.496], [7.829, 4.375, 10.155], [4.861, 2.137, 6.612], [2.404, 6.354, 6.352], [0.125, 1.775, 7.605], [9.615, 9.011, 10.44], [1.341, 10.381, 6.058], [5.27, 7.155, 8.229], [6.27, 3.005, 6.624], [5.158, 4.375, 8.472], [3.371, 3.768, 9.978], [1.77, 1.44, 11.353], [5.674, 6.859, 12.561], [3.773, 2.955, 5.705], [7.704, 4.504, 8.508], [7.974, 1.3, 17.998], [3.889, 5.015, 12.181], [3.962, 6.274, 5.984], [1.108, 8.76, 8.093], [2.594, 8.189, 10.002], [6.443, 4.4, 7.476], [5.823, 9.786, 6.527], [7.312, 9.922, 5.938], [7.505, 0.248, 10.35], [1.628, 7.661, 5.757], [5.563, 5.258, 12.309], [7.071, 1.704, 10.948], [0.986, 2.712, 8.585], [5.941, 8.342, 9.084], [6.418, 5.698, 6.484], [5.719, 9.681, 8.156], [2.908, 0.207, 11.226], [1.121, 9.079, 11.986], [4.353, 1.982, 8.163], [0.433, 1.247, 6.101], [5.031, 0.62, 6.054], [8.786, 10.09, 6.491], [9.998, 8.612, 11.992], [5.237, 8.492, 10.544], [3.405, 8.271, 12.4], [1.553, 7.498, 8.995], [9.752, 8.802, 6.228], [9.444, 0.815, 5.639], [1.853, 4.984, 5.662], [2.786, 4.077, 11.429], [0.137, 5.129, 10.283], [5.124, 8.321, 12.163], [0.443, 1.155, 12.126], [2.626, 2.631, 12.117], [6.957, 2.498, 17.578], [5.607, 2.279, 10.369], [0.121, 3.906, 9.232], [8.699, 10.322, 8.106], [7.529, 8.258, 9.3], [6.504, 4.874, 11.033], [5.758, 4.51, 13.714], [0.427, 6.615, 9.707], [1.553, 1.813, 9.785], [2.088, 3.343, 7.596], [1.34, 4.832, 11.364], [8.388, 9.639, 9.56], [4.654, 3.067, 9.306], [8.124, 2.814, 10.401], [7.077, 1.717, 12.535], [5.295, 6.881, 6.627], [0.581, 0.801, 16.626], [7.429, -0.717, 22.367], [7.101, 8.033, 20.554], [4.268, 0.942, 18.218], [1.878, 9.577, 16.858], [0.547, 6.214, 18.728], [9.87, -0.712, 22.316], [4.572, 8.039, 20.358], [0.772, 2.719, 14.85], [2.1, 2.468, 16.212], [0.738, 2.782, 20.843], [2.178, 2.781, 22.369], [4.619, 6.287, 22.316], [8.575, 4.533, 21.943], [3.085, 7.917, 16.629], [7.429, 2.782, 22.371], [1.852, 1.032, 20.555], [9.93, 0.893, 18.258], [4.539, 7.954, 18.154], [3.612, 2.835, 14.824], [4.316, 4.614, 18.221], [5.796, -0.553, 18.697], [2.179, -0.718, 22.369], [5.905, 2.97, 18.726], [9.082, 9.379, 12.996], [0.579, -0.77, 18.713], [7.101, 1.034, 20.556], [3.323, 4.532, 21.944], [3.324, 8.031, 21.942], [5.988, 2.784, 20.844], [1.481, 9.352, 14.746], [9.564, 4.632, 18.107], [9.736, 7.868, 18.285], [1.851, 8.033, 20.554], [3.247, -0.791, 18.434], [5.88, 8.404, 16.66], [3.163, 6.237, 18.435], [0.13, 2.781, 18.565], [8.516, 6.368, 18.077], [3.293, 2.674, 18.218], [7.954, 3.678, 17.131], [2.716, 4.465, 16.598], [3.994, 4.722, 14.876], [0.738, -0.717, 20.843], [8.575, 1.033, 21.944], [9.87, 2.788, 22.313], [9.824, 1.04, 20.359], [7.51, 0.278, 15.214], [7.43, 6.282, 22.368], [0.739, 6.283, 20.841], [8.574, 8.033, 21.943], [2.179, 6.281, 22.367], [9.823, 8.042, 20.357], [9.822, 4.542, 20.357], [1.757, 6.265, 16.964], [0.09, 5.036, 16.511], [8.774, 9.481, 17.598], [7.008, -0.479, 16.953], [1.851, 4.531, 20.554], [1.683, 7.766, 13.706], [5.988, 6.283, 20.843], [0.49, 7.911, 16.715], [5.988, -0.718, 20.842], [5.637, 6.277, 18.735], [7.102, 4.532, 20.557], [9.87, 6.288, 22.314], [5.202, 4.898, 16.41], [3.324, 1.032, 21.945], [4.574, 1.038, 20.36], [4.619, 2.787, 22.316], [4.62, -0.716, 22.315], [4.572, 4.541, 20.359], [9.793, 0.75, 14.194], [7.212, 6.349, 15.791], [5.84, 1.514, 16.771], [9.866, 4.561, 14.172], [10.476, 7.191, 12.745], [5.471, 1.12, 14.121], [2.434, 6.174, 14.641], [3.194, 0.681, 16.381]]}, "run_times": ["melt and quench of 2 cells with the learned potential PET-MAD, 64 runs (152 atoms): 2,760 to 8,044 s each on 4 vCPUs (AMD EPYC).", "r²SCAN relaxation, 127 runs (152 atoms): 263 to 1,882 s each on 16 vCPUs (AMD EPYC, Intel Xeon).", "HSE06 single point, 4 runs (152 atoms): 665 to 1,235 s each on 16 vCPUs (AMD EPYC, Intel Xeon)."]}